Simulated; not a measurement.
{"series": "Loss of Cl from GaCl2Z as a radical, in the gas", "what_changes": "the ligand Z, which stays", "about": "These values are gathered from the members' own records, and the series may have further members that aren't given here. A pair of members is compared in the methods that have both. The methods disagree on it if two put it in opposite orders, each by more than any stated margin, and it's otherwise too close to tell if one is within that margin. Signs are counted likewise. A percentage is null where the mean size is within the margin. Agreement between methods doesn't show that they're right.", "quantities": [{"quantity": "the reaction's enthalpy at 298 K, in kJ/mol", "methods_and_checks": ["Single points, in Gaussian bases, on PBE0-D3(BJ) structures, with shared vibrational and spin–orbit terms. CCSD(T) is in a triple-zeta basis, with MP2's correction to quadruple zeta. A member may never have been made. The check that follows covers only the members that are marked as within it. On 36 measured main-group bond enthalpies (nearly all to H, halogens or alkyls, and none of them to Ga or In), ωB97M-V is off by a mean of 10 kJ/mol (3.1%), and passes the marks that were set beforehand."], "members": [{"member": "GaCpCl2 (Z = Cp)", "ωB97M-V": 401.3, "PBE0-D3(BJ)": 401.9, "r²SCAN-D4": 405.9, "ωB97M(2)": 404.8, "CCSD(T)": 403.4}, {"member": "GaHCl2 (Z = H)", "ωB97M-V": 421.8, "PBE0-D3(BJ)": 417.0, "r²SCAN-D4": 418.0, "ωB97M(2)": 424.3, "CCSD(T)": 423.0}, {"member": "GaMeCl2 (Z = Me)", "ωB97M-V": 425.6, "PBE0-D3(BJ)": 420.9, "r²SCAN-D4": 421.8, "ωB97M(2)": 428.3, "CCSD(T)": 426.3}, {"member": "GaEtCl2 (Z = Et)", "ωB97M-V": 423.9, "PBE0-D3(BJ)": 418.7, "r²SCAN-D4": 419.5, "ωB97M(2)": 427.0, "CCSD(T)": 424.7}, {"member": "Ga(CF3)Cl2 (Z = CF3, trifluoromethyl)", "ωB97M-V": 409.3, "PBE0-D3(BJ)": 404.0, "r²SCAN-D4": 404.3, "ωB97M(2)": 413.4, "CCSD(T)": 412.2}, {"member": "Ga(SiH3)Cl2 (Z = SiH3, silyl)", "ωB97M-V": 416.0, "PBE0-D3(BJ)": 410.6, "r²SCAN-D4": 412.6, "ωB97M(2)": 419.9, "CCSD(T)": 416.4}, {"member": "GaFCl2 (Z = F)", "ωB97M-V": 399.9, "PBE0-D3(BJ)": 395.4, "r²SCAN-D4": 396.7, "ωB97M(2)": 402.0, "CCSD(T)": 403.7}, {"member": "GaCl2Br (Z = Br)", "ωB97M-V": 396.1, "PBE0-D3(BJ)": 391.0, "r²SCAN-D4": 392.3, "ωB97M(2)": 400.3, "CCSD(T)": 399.5}, {"member": "GaCl2I (Z = I)", "ωB97M-V": 391.0, "PBE0-D3(BJ)": 385.8, "r²SCAN-D4": 387.0, "ωB97M(2)": 396.1, "CCSD(T)": 394.1}, {"member": "GaCl2(NH2) (Z = NH2, amido)", "ωB97M-V": 422.9, "PBE0-D3(BJ)": 417.4, "r²SCAN-D4": 417.0, "ωB97M(2)": 424.2, "CCSD(T)": 423.3}, {"member": "GaCl2(NMe2) (Z = NMe2, dimethylamido)", "ωB97M-V": 424.7, "PBE0-D3(BJ)": 418.4, "r²SCAN-D4": 417.8, "ωB97M(2)": 425.3, "CCSD(T)": 423.9}, {"member": "GaCl2(NEtMe) (Z = NEtMe, ethylmethylamido)", "ωB97M-V": 422.6, "PBE0-D3(BJ)": 416.2, "r²SCAN-D4": 414.9, "ωB97M(2)": 424.1, "CCSD(T)": 422.9}, {"member": "GaCl2(NEt2) (Z = NEt2, diethylamido)", "ωB97M-V": 423.2, "PBE0-D3(BJ)": 416.6, "r²SCAN-D4": 415.3, "ωB97M(2)": 424.7, "CCSD(T)": 423.3}, {"member": "GaCl2(OH) (Z = OH, hydroxo)", "ωB97M-V": 407.2, "PBE0-D3(BJ)": 402.6, "r²SCAN-D4": 402.5, "ωB97M(2)": 409.7, "CCSD(T)": 410.2}, {"member": "GaCl2(OMe) (Z = OMe, methoxo)", "ωB97M-V": 409.3, "PBE0-D3(BJ)": 403.3, "r²SCAN-D4": 402.8, "ωB97M(2)": 412.2, "CCSD(T)": 412.6}, {"member": "GaCl2(OiPr) (Z = OiPr, isopropoxo)", "ωB97M-V": 409.5, "PBE0-D3(BJ)": 402.6, "r²SCAN-D4": 402.3, "ωB97M(2)": 413.0, "CCSD(T)": 412.9}, {"member": "GaCl2(OtBu) (Z = OtBu, tert-butoxo)", "ωB97M-V": 408.8, "PBE0-D3(BJ)": 402.1, "r²SCAN-D4": 401.2, "ωB97M(2)": 410.8, "CCSD(T)": 410.7}, {"member": "GaCl2(OSiH3) (Z = OSiH3, siloxo)", "ωB97M-V": 406.3, "PBE0-D3(BJ)": 401.2, "r²SCAN-D4": 401.3, "ωB97M(2)": 408.1, "CCSD(T)": 408.8}, {"member": "GaCl2(acac) (Z = acac, acetylacetonato)", "ωB97M-V": 438.6, "PBE0-D3(BJ)": 432.9, "r²SCAN-D4": 432.6, "ωB97M(2)": 439.7, "CCSD(T)": 440.2}, {"member": "GaCl2(Me-amd) (Z = Me-amd, N,N'-dimethylacetamidinato)", "ωB97M-V": 439.4, "PBE0-D3(BJ)": 433.8, "r²SCAN-D4": 432.1, "ωB97M(2)": 440.6, "CCSD(T)": 439.7}], "agreement": {"margin": 4.0, "all methods": {"on_each_member's_sign": {"agree": 20, "disagree": 0}, "on_each_pair's_order": {"agree": 140, "disagree": 2, "too_close_to_tell": 48}}, "PBE0-D3(BJ) against ωB97M-V": {"on_each_member's_sign": {"agree": 20, "disagree": 0}, "on_each_pair's_order": {"agree": 145, "disagree": 0, "too_close_to_tell": 45}, "mean_difference": -5.25, "mean_absolute_difference_as_percent_of_the_mean_size": 1.3, "mean_absolute_difference_in_changes_between_members_as_percent_of_their_mean_size": 9.2}, "r²SCAN-D4 against ωB97M-V": {"on_each_member's_sign": {"agree": 20, "disagree": 0}, "on_each_pair's_order": {"agree": 143, "disagree": 2, "too_close_to_tell": 45}, "mean_difference": -4.97, "mean_absolute_difference_as_percent_of_the_mean_size": 1.3, "mean_absolute_difference_in_changes_between_members_as_percent_of_their_mean_size": 18.0}, "ωB97M(2) against ωB97M-V": {"on_each_member's_sign": {"agree": 20, "disagree": 0}, "on_each_pair's_order": {"agree": 150, "disagree": 0, "too_close_to_tell": 40}, "mean_difference": 2.56, "mean_absolute_difference_as_percent_of_the_mean_size": 0.6, "mean_absolute_difference_in_changes_between_members_as_percent_of_their_mean_size": 9.4}, "CCSD(T) against ωB97M-V": {"on_each_member's_sign": {"agree": 20, "disagree": 0}, "on_each_pair's_order": {"agree": 148, "disagree": 0, "too_close_to_tell": 42}, "mean_difference": 1.72, "mean_absolute_difference_as_percent_of_the_mean_size": 0.4, "mean_absolute_difference_in_changes_between_members_as_percent_of_their_mean_size": 10.7}}}, {"quantity": "the length of the bond that breaks, in Å", "methods_and_checks": ["Relaxed in PBE0-D3(BJ), in the DFT code. On 33 measured gas-phase bond lengths, PBE0-D3(BJ) is off by a mean of 0.009 Å (0.5%), and passes the marks that were set beforehand."], "members": [{"member": "GaCpCl2 (Z = Cp)", "PBE0-D3(BJ)": 2.139}, {"member": "GaHCl2 (Z = H)", "PBE0-D3(BJ)": 2.119}, {"member": "GaMeCl2 (Z = Me)", "PBE0-D3(BJ)": 2.13}, {"member": "GaEtCl2 (Z = Et)", "PBE0-D3(BJ)": 2.134}, {"member": "Ga(CF3)Cl2 (Z = CF3, trifluoromethyl)", "PBE0-D3(BJ)": 2.107}, {"member": "Ga(SiH3)Cl2 (Z = SiH3, silyl)", "PBE0-D3(BJ)": 2.136}, {"member": "GaFCl2 (Z = F)", "PBE0-D3(BJ)": 2.094}, {"member": "GaCl2Br (Z = Br)", "PBE0-D3(BJ)": 2.106}, {"member": "GaCl2I (Z = I)", "PBE0-D3(BJ)": 2.111}, {"member": "GaCl2(NH2) (Z = NH2, amido)", "PBE0-D3(BJ)": 2.115}, {"member": "GaCl2(NMe2) (Z = NMe2, dimethylamido)", "PBE0-D3(BJ)": 2.119}, {"member": "GaCl2(NEtMe) (Z = NEtMe, ethylmethylamido)", "PBE0-D3(BJ)": 2.12}, {"member": "GaCl2(NEt2) (Z = NEt2, diethylamido)", "PBE0-D3(BJ)": 2.12}, {"member": "GaCl2(OH) (Z = OH, hydroxo)", "PBE0-D3(BJ)": 2.114}, {"member": "GaCl2(OMe) (Z = OMe, methoxo)", "PBE0-D3(BJ)": 2.115}, {"member": "GaCl2(OiPr) (Z = OiPr, isopropoxo)", "PBE0-D3(BJ)": 2.118}, {"member": "GaCl2(OtBu) (Z = OtBu, tert-butoxo)", "PBE0-D3(BJ)": 2.12}, {"member": "GaCl2(OSiH3) (Z = OSiH3, siloxo)", "PBE0-D3(BJ)": 2.109}, {"member": "GaCl2(acac) (Z = acac, acetylacetonato)", "PBE0-D3(BJ)": 2.13}, {"member": "GaCl2(Me-amd) (Z = Me-amd, N,N'-dimethylacetamidinato)", "PBE0-D3(BJ)": 2.142}]}]}